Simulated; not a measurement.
{"formula": "Ba2Pd6ZnBi", "space_group": "C2/m", "property": "plasma frequency and Fermi velocity", "method": {"name": "r²SCAN", "program": "The DFT code and BoltzTraP2 26.3.1", "known_error": "In our tests on 28 metals, its plasma frequencies missed the measured ones by 13% in the median and were mostly too high, most of all in the magnets Fe and FeSn, at 1.7 and 2.6 times the measured."}, "notes": ["BoltzTraP2 interpolated the bands from 694 irreducible k-points. The sums over the Fermi surface are at 300 K, without spin–orbit coupling. The plasma frequency is Drude's, unscreened. All electrons are taken to have one mean free path λ, which isn't calculated. Correlations that make electrons heavier are left out."], "structure": {"cell": {"a": 12.532, "b": 5.703, "c": 8.761, "beta": 131.6}, "sites": [["Ba", "4i", 0.2619, 0, 0.7199], ["Pd", "4i", 0.2439, 0, 0.0992], ["Pd", "8j", 0.0228, 0.2386, 0.7758], ["Zn", "2a", 0, 0, 0], ["Bi", "2d", 0, 0.5, 0.5]], "relaxed_in": "r²SCAN", "starting_structure": "a calculated one from the Alexandria database"}, "values": {"plasma_frequency_eV": 2.31, "rms_fermi_velocity_1e5_m_per_s": 3.24, "resistivity_times_mean_free_path_1e-16_ohm_m2": 33.8, "lowest_plasma_frequency_eV": 1.7, "highest_plasma_frequency_eV": 2.71, "resistivity_times_mean_free_path_along_best_axis_1e-16_ohm_m2": 27.0, "resistivity_times_mean_free_path_along_worst_axis_1e-16_ohm_m2": 52.4}, "ground_state": {"method": "r²SCAN", "program": "dft", "energy_above_hull_meV_per_atom": 85, "magnetic_order": "none"}, "notes_on_the_results": {"notes": ["The plasma frequency is 2.71 eV along b, 2.40 at 19° from the normal to the ab plane and 1.70 at 19° from a, with a root mean square of 2.31. On their own k-mesh, these sums have 0.46 states per eV and atom at the Fermi level.", "The resistivity times λ is 27.0 × 10⁻¹⁶ Ω m² along b, 30.7 at 16° from the normal to the ab plane and 52.4 at 16° from a, with a harmonic mean of 33.8."]}, "run_times": {"this_property": ["r²SCAN single point with band energies, 5 runs (10 atoms, 200 k-points): from 16 s (bands at 95 k-points) to 43 s (bands at 320 k-points) on 16 vCPUs (Intel Xeon), summing to 2.3 min.", "BoltzTraP2, band interpolation and Boltzmann transport, 3 runs (10 atoms, 4 bands): from 3 s (95 irreducible k-points) to 5 s (694 irreducible k-points) on 4 vCPUs (AMD EPYC), summing to 12 s.", "Together these used 37 vCPU-minutes."]}}